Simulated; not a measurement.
{"formula": "EuZrI6", "space_group": "C2/c", "property": "electric field gradients and quadrupole couplings", "method": {"name": "r²SCAN+rVV10", "program": "dft", "known_error": "In our tests on 74 crystals, none a known magnet or with a U, 83 quadrupole couplings lay typically 10% from the measured ones, but small ones can be far off, and in four salts with nearly degenerate d orbitals Fe's Mössbauer splittings were mostly 1.6 to 3 times too large."}, "notes": ["The gradients are for atoms at rest. Vzz is the tensor's principal value of largest size. A coupling is the size of eQVzz/h, for the isotope's tabulated quadrupole moment Q (Stone, IAEA, INDC(NDS)-0833, 2021). A site's number counts its element's sites in the structure's order.", "Spin–orbit coupling is left out, which can move the gradients at and beside Eu and I. In our tests it moved some heavy elements' by next to nothing, and Bi's in Bi₂Se₃ by over half.", "We haven't compared a gradient at Eu with measurement, so the known error doesn't cover it.", "The gradients are those of the magnetic state, whose order, uneven filling of the orbitals or slight distortion can give a site a gradient or an asymmetry that the structure's symmetry forbids. Where it makes a site's atoms differ, the largest is given. An NQR line leaves out the hyperfine field of that order, which would split it.", "The remaining notes are on the crystal's structure and ground state.", "r²SCAN can make the volume of a compound of divalent Eu 5% too small.", "r²SCAN puts europium's filled 4f states too high, so the real gap may be much wider than r²SCAN's.", "The ground state's band edges weren't searched for again with spin–orbit coupling, so its gap with that may be too wide. The ground state's two gaps alone don't show whether spin–orbit coupling has inverted the bands.", "With spin–orbit coupling a gap in r²SCAN+rVV10 is usually too narrow, unless the bands are inverted, so it needn't be nearer the real one than the gap without.", "r²SCAN+rVV10 can choose the wrong magnetic order, or give one to a crystal that really has none."], "caution": "Some of these results are doubtful; see the notes after them.", "values": {"sites": {"Eu": {"Vzz_1e21_V_per_m2": 2.56, "asymmetry": 0.47, "isotope": "151Eu", "quadrupole_coupling_size_MHz": 56.0, "highest_NQR_line_MHz": 16.1}, "Zr": {"Vzz_1e21_V_per_m2": -1.22, "asymmetry": 0.6, "isotope": "91Zr", "quadrupole_coupling_size_MHz": 5.18, "highest_NQR_line_MHz": 1.46}, "I1": {"Vzz_1e21_V_per_m2": 19.9, "asymmetry": 0.81, "Vzz_axis": "towards a neighbouring Zr", "isotope": "127I", "quadrupole_coupling_size_MHz": 331, "highest_NQR_line_MHz": 90.4}, "I2": {"Vzz_1e21_V_per_m2": 20.0, "asymmetry": 0.83, "Vzz_axis": "towards a neighbouring Zr", "isotope": "127I", "quadrupole_coupling_size_MHz": 334, "highest_NQR_line_MHz": 90.7}, "I3": {"Vzz_1e21_V_per_m2": 20.5, "asymmetry": 0.75, "Vzz_axis": "towards a neighbouring Zr", "isotope": "127I", "quadrupole_coupling_size_MHz": 341, "highest_NQR_line_MHz": 94.0}}}, "structure": {"cell": {"a": 7.545, "b": 12.975, "c": 13.973, "beta": 100.49}, "sites": [["Eu", "4e", 0, 0.0821, 0.25], ["Zr", "4e", 0, 0.4167, 0.25], ["I", "8f", 0.1212, 0.2653, 0.1251], ["I", "8f", 0.104, 0.4253, 0.627], ["I", "8f", 0.1511, 0.0894, 0.6237]], "relaxed_in": "r²SCAN+rVV10", "starting_structure": "a guess, made by putting other elements into another crystal's structure, and relaxing or resizing it with learned potentials"}, "ground_state": {"method": "r²SCAN+rVV10", "program": "dft", "energy_above_hull_meV_per_atom": 1, "magnetic_order": "ferromagnetic", "kind_of_order_is_decided_in_this_method": false}, "notes_on_the_results": {"notes": ["By Löwdin's projections, I1's p orbital along the axis of Vzz holds 1.67 electrons, and the two across it 1.80 each on average; I2's p orbital along the axis of Vzz holds 1.66 electrons, and the two across it 1.80 each on average; I3's p orbital along the axis of Vzz holds 1.67 electrons, and the two across it 1.80 each on average. These counts move charge from anions to cations, so they compare only between sites with like neighbours, and to about 0.03 electron. In our tests an imbalance of under 0.2 electron followed the gradient poorly.", "Where the asymmetry is near 1, Vzz's sign and axis say little.", "The remaining notes are on the crystal's structure and ground state.", "The magnetic order is undecided, since the lowest states are too close to rank with confidence."]}, "run_times": {"this_property": ["r²SCAN+rVV10 single point with electric field gradients (16 atoms, 60 k-points, spin-polarised): 49 s on 16 vCPUs (AMD EPYC).", "r²SCAN+rVV10 single point (16 atoms, 60 k-points, spin-polarised): 78 s on 16 vCPUs (Intel Xeon).", "Together these used 34 vCPU-minutes."]}}